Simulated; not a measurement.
{"formula": "RbK2Tl2Cl5", "space_group": "Immm", "property": "band gap", "method": {"name": "HSE06, without phonons or spin–orbit coupling, but for the values that name the coupling", "program": "dft", "known_error": "In our tests on ten halides of Tl or Pb, HSE06 without spin–orbit coupling missed the measured gap by 0.3 eV on average, either way."}, "notes": ["The change that spin–orbit coupling makes to the gap is from HSE06 made self-consistent with it.", "In our tests on five halides of Tl or Pb, HSE06's gap with the coupling was 0.4 to 1.0 eV narrower than the measured one.", "Coordinates of k are in the reciprocal axes of the conventional cell."], "structure": {"cell": {"a": 4.466, "b": 6.347, "c": 22.547}, "sites": [["Rb", "2a", 0, 0, 0], ["K", "4i", 0, 0, 0.2009], ["Tl", "4i", 0, 0, 0.3978], ["Cl", "2d", 0.5, 0, 0.5], ["Cl", "4j", 0.5, 0, 0.1051], ["Cl", "4j", 0.5, 0, 0.297]], "relaxed_in": "r²SCAN+rVV10", "starting_structure": "a calculated one, made by putting other elements into a structure from the Materials Project or the Crystallography Open Database and relaxing it with the learned potential PET-OMat"}, "values": {"band_gap_eV": 4.3, "gap_type": "direct", "valence_top_at": "zone-boundary point k = (0.5, 0.5, 0)", "conduction_bottom_at": "zone-boundary point k = (0.5, 0.5, 0)", "least_direct_gap_eV": 4.3, "band_gap_with_spin_orbit_eV": 3.9, "least_direct_gap_with_spin_orbit_eV": 3.9}, "ground_state": {"method": "r²SCAN+rVV10", "program": "dft", "energy_above_hull_meV_per_atom": 16, "band_gap_eV": 3.75, "band_gap_with_spin_orbit_eV": 3.35, "magnetic_order": "none"}, "notes_on_the_results": {"notes": ["The valence bands are as high at the zone-boundary point k = (0.5, 0.5, 0.5), to within 0.01 eV."]}, "run_times": {"this_property": ["HSE06 single point with band energies, 2 runs (10 atoms, 15 k-points): 11 s (bands at 2 k-points) and 12 s (bands at 7 k-points) on 16 vCPUs (Intel Xeon).", "HSE06+SOC single point with band energies (10 atoms, 15 k-points, bands at 2 k-points): 55 s on 16 vCPUs (Intel Xeon).", "Together these used 21 vCPU-minutes."]}}